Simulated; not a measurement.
{"formula": "ThCo9Si2", "space_group": "I4_1/amd", "property": "plasma frequency and Fermi velocity", "method": {"name": "r²SCAN", "program": "The DFT code and BoltzTraP2 26.3.1", "known_error": "In our tests on 28 metals, its plasma frequencies missed the measured ones by 13% in the median and were mostly too high, most of all in the magnets Fe and FeSn, at 1.7 and 2.6 times the measured."}, "notes": ["BoltzTraP2 interpolated the bands from 3272 irreducible k-points. The sums over the Fermi surface are at 300 K, without spin–orbit coupling. The plasma frequency is Drude's, unscreened. All electrons are taken to have one mean free path λ, which isn't calculated. Correlations that make electrons heavier are left out.", "These are the figures of the magnetic order that is given, and can change much with that order.", "The remaining notes are on the crystal's structure and ground state.", "r²SCAN puts the magnetic metals Cr, Fe and Co too low in energy beside many of their compounds, so one that has been made can seem unstable, most of all where that element is among its competing phases.", "r²SCAN can give a metal moments that are too large, or that the real one lacks, and can choose the wrong order."], "values": {"plasma_frequency_eV": 2.24, "rms_fermi_velocity_1e5_m_per_s": 1.96, "resistivity_times_mean_free_path_1e-16_ohm_m2": 25.9, "lowest_plasma_frequency_eV": 2.13, "highest_plasma_frequency_eV": 2.45, "resistivity_times_mean_free_path_along_best_axis_1e-16_ohm_m2": 23.1, "resistivity_times_mean_free_path_along_worst_axis_1e-16_ohm_m2": 27.5, "spin_polarisation_of_current_percent": 80}, "structure": {"origin_choice": 2, "cell": {"a": 9.567, "c": 6.58}, "sites": [["Th", "4a", 0, 0.75, 0.125], ["Co", "4b", 0, 0.25, 0.375], ["Co", "32i", 0.1225, 0.0406, 0.1944], ["Si", "8d", 0, 0, 0.5]], "relaxed_in": "r²SCAN", "starting_structure": "a calculated one from the Materials Project"}, "ground_state": {"method": "r²SCAN", "program": "dft", "energy_above_hull_meV_per_atom": 82, "magnetic_order": "ferromagnetic"}, "notes_on_the_results": {"notes": ["The plasma frequency is 2.13 eV in the ab plane and 2.45 along c, with a root mean square of 2.24.", "The resistivity times λ is 27.5 × 10⁻¹⁶ Ω m² in the ab plane and 23.1 along c, with a harmonic mean of 25.9.", "The mean plasma frequency is 2.13 eV for the majority spin and 0.71 eV for the minority spin, which add in squares. In these sums the two spins have 0.24 and 0.39 states per eV and atom, with root-mean-square velocities of 3.04 and 0.78 × 10⁵ m/s. With one relaxation time, the current's spin polarisation is 80%, in favour of the majority spin."]}, "run_times": {"this_property": ["r²SCAN single point with band energies, 38 runs (24 atoms, 320 k-points, spin-polarised): from 28 s (bands at 36 k-points) to 2.8 min (bands at 205 k-points) on 16 vCPUs, summing to 59 min.", "BoltzTraP2, band interpolation and Boltzmann transport, 5 runs (24 atoms, 33 bands): from 6 s (36 irreducible k-points) to 20 s (1,188 irreducible k-points) on 4 vCPUs (Intel Xeon), summing to 57 s.", "BoltzTraP2, band interpolation and Boltzmann transport (24 atoms, 33 bands, 3,272 irreducible k-points): 71 s on 32 vCPUs (AMD EPYC).", "Together these used 16 vCPU-hours."]}}